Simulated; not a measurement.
{"formula": "Ti5Ta2Nb2", "space_group": "P-1", "property": "magnetic moments under pressure", "method": {"name": "r²SCAN, from cells of slightly less and more volume with the shape and atoms relaxed, at 0 K", "program": "dft", "known_error": "In our tests of r²SCAN on three strongly magnetic metals, the net moment's fall with pressure was within 12% of the measured one in two of them, but three times too small in YFe₂, and in 29 crystals whose d ln m/d ln V was 1 or more, another meta-GGA found no magnetic order in half, and typically differed by a factor of two in the rest."}, "notes": ["The values leave out spin–orbit coupling."], "caution": "The crystal's structure or ground state is in some doubt; see the notes after the results.", "structure": {"cell": {"a": 2.827, "b": 7.18, "c": 8.069, "alpha": 100.52, "beta": 90.62, "gamma": 100.13}, "sites": [["Ti", "1a", 0, 0, 0], ["Ti", "2i", 0.1538, 0.3276, 0.5494], ["Ti", "2i", 0.5723, 0.3344, 0.2183], ["Ta", "2i", 0.2474, 0.6659, 0.1194], ["Nb", "2i", 0.3461, -0.0012, 0.6658]], "relaxed_in": "r²SCAN", "starting_structure": "a calculated one from the Alexandria database"}, "values": {"log_moment_slope_with_log_volume": 9.96, "hydrostatic_bulk_modulus_GPa": 133}, "ground_state": {"method": "r²SCAN", "program": "dft", "energy_above_hull_meV_per_atom": 61, "magnetic_order": "antiferromagnetic"}, "notes_on_the_results": {"notes": ["With 2% less and more volume (steps of 0.02 in ln V), and the shape and atoms relaxed, in the same magnetic order, the pressure changes by +2.78 and −2.56 GPa, which is a bulk modulus of 133 GPa. Each 1% of volume changes a by 0.19%, b by 0.39% and c by 0.43%, and the angles too.", "The integral of the spin density's size, which is 0.29 μB per atom, changes by −20.61% when squeezed and by +19.24% when stretched, so d ln m/d ln V is 9.96.", "The remaining notes are on the crystal's structure and ground state.", "DFT often gives a metal weak moments that the real one lacks, so this one's may not be real."]}, "run_times": {"this_property": ["r²SCAN relaxation in a fixed cell, 11 runs (18 atoms, 300 k-points, spin-polarised): from 85 s (2 steps) to 4.1 min (5 steps) on 16 vCPUs, summing to 30 min."]}}